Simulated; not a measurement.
{"formula": "RbAgPaSe3", "space_group": "Cmcm", "property": "magnetic ordering temperature, exchange couplings and magnons", "method": {"name": "r²SCAN linear response, with a classical Monte Carlo", "program": "The DFT code and UppASD 6.0.2", "known_error": "Our tests had too few crystals with such spins to give its error."}, "notes": ["The spins are turned slightly, with all the electrons free to relax, and the energy is mapped on E = −Σ J e·e over pairs of unit vectors, so a positive J favours parallel spins.", "The response is on a k-mesh of 40 points, with 252 empty bands and a smearing of 0.05 eV.", "The Curie–Weiss temperature is much rougher than an ordering temperature, and can have the wrong sign where couplings compete.", "With the same couplings, quantum spins S would have mean-field and Curie–Weiss temperatures (S + 1)/S times as large as these classical ones.", "The remaining notes are on the crystal's structure and ground state.", "Few compounds of Pa have been made, so a missing competing phase is likelier than usual.", "A partly filled 5f shell has several states in r²SCAN, and a calculation can end in one that is up to 0.1 eV per atom above the lowest, with another gap and another ranking of the magnetic orders.", "r²SCAN puts the filled 5f levels of protactinium too high and the empty ones too low, so the real gap may be much wider than r²SCAN's.", "With spin–orbit coupling a gap in r²SCAN+rVV10 is usually too narrow, so it needn't be nearer the real one than the gap without.", "r²SCAN+rVV10 can choose the wrong magnetic order, or give one to a crystal that really has none."], "caution": "Some of these results are doubtful; see the notes after them.", "structure": {"cell": {"a": 4.27, "b": 14.798, "c": 10.933}, "sites": [["Rb", "4c", 0, 0.2539, 0.25], ["Ag", "4c", 0, 0.5414, 0.25], ["Pa", "4a", 0, 0, 0], ["Se", "4c", 0, 0.9344, 0.25], ["Se", "8f", 0, 0.3716, 0.543]], "relaxed_in": "r²SCAN+rVV10", "starting_structure": "a calculated one from the Open Quantum Materials Database"}, "values": {"neel_temperature_K": null}, "ground_state": {"method": "r²SCAN+rVV10", "program": "dft", "energy_above_hull_meV_per_atom": 0, "magnetic_order": "antiferromagnetic"}, "notes_on_the_results": {"notes": ["Because of the f moments of Pa, none of the figures below is given as a value.", "In this calculation it is an insulator. Its spins are Pa 1.02 μB, with what they induce around them. Spin–orbit coupling is left out, and the functional describes the f moments of Pa badly, so what follows may be far from the truth.", "The chief couplings in meV, each with the first atom's number of such neighbours and how their spins lie: Pa–Pa −0.83 (2 at 4.27 Å, opposed), −0.68 (2 at 5.47 Å, opposed), +0.11 (4 at 6.94 Å, parallel), −0.13 (2 at 8.54 Å, parallel), −0.03 (4 at 9.79 Å, half opposed).", "All of one atom's couplings add up to: Pa +3.20 meV. In such a sum each counts as positive where it favours this order. The model fades them out between 7 and 14 Å, and each sum is of the faded ones, though the chief couplings are given whole. In the model, parallel spins lie 3.0 meV per spin above this order, with the structure held.", "This order isn't quite stable in the model, but cooling it in UppASD finds nothing that is lower by a thousandth of its energy.", "In a classical Monte Carlo (UppASD) it orders at 5.1 K, against 12 K in mean field. In two directions or three the order has next to no stiffness against a slow twist, since its couplings are weak there, or cancel. The Monte Carlo's figure then rests on what little holds the order together, and on the shape of the sample that was simulated, so it isn't given as a value. Whether and where the real crystal orders would also depend on quantum fluctuations and on the anisotropy, which is left out. The Curie–Weiss temperature is −11 K for these classical spins.", "Magnons, by UppASD's linear spin-wave theory without anisotropy: their band is 7.7 meV wide, and long waves travel at 3.7 km/s in the fastest direction. The long waves' speed in the slowest direction couldn't be settled.", "In our tests this response put near neighbours' couplings up to about 4 meV too far in favour of the order that it started from. With couplings as weak as these, that can decide whether the order is stable, and raise its temperature and its magnons' energies and speeds.", "The remaining notes are on the crystal's structure and ground state.", "The ground state's moments on protactinium are the spins alone, without the orbital moments that spin–orbit coupling brings. The real moments on protactinium, and their order, may be quite different, or they may vanish.", "The ground state's band edges weren't searched for again with spin–orbit coupling, so its gap with that may be too wide."]}, "run_times": {"this_property": ["r²SCAN single point (24 atoms, 24 k-points, spin-polarised, light settings): 32 s on 16 vCPUs (Intel Xeon).", "r²SCAN single point with exchange couplings (24 atoms, 40 k-points, spin-polarised): 11 min on 32 vCPUs (Intel Xeon).", "UppASD, classical Heisenberg Monte Carlo temperature scan with the model's ground state and spin waves (4 spins and 132 couplings per cell, supercells of some thousands of spins): 36 s on 16 vCPUs (AMD EPYC).", "Together these used 6.0 vCPU-hours."]}}